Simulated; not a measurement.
{"material": "amorphous SiO₂/largely crystalline HfO₂ with an oxide layer of 50% La and 50% Nb, at 10.9×10¹⁴ cations/cm²", "family": "thinner and thicker dipole layers between amorphous silica and largely crystalline hafnia", "design": {"dopant": "La", "codopant": "Nb", "share": 50, "cations": 12}, "added_cations_1e14_per_cm2": {"La": 5.44, "Nb": 5.44}, "method": "Learned potentials made this structure. NEP89 quenched the two films, and PET-MAD relaxed them, and then, with every mass set to 25 u, melted the middle of the stack at 5000 K, held it at 3200 K for 4.5 ps, cooled it to 1400 K in 9 ps and then to 100 K, and relaxed it. r²SCAN at 500 eV (PAW, Γ point, dipole correction) then relaxed it for up to 12 steps, towards 0.12 eV/Å. Atoms tagged 0 stayed where the potentials put them, and those tagged 2 moved as one body. The undoped stacks' and crystalline oxides' values were calculated beforehand in the DFT code, with the same PAW files. A threshold shift is the vacuum step of a blank, which is the same stack with a layer of HfO₂, less this stack's. The blank's layer has as many cations as this one. What HSE06 adds to the blank is taken from a blank with eight. No cell was tested for whether bonds still join the silica to the hafnia.", "check_against_measurements": "At this dose the method failed its check. With La, Al and Y, mean shifts from the blank were 0.37 V off, where predicting no shift gives 0.29, though the three came out in the measured order. From the stack with no layer, which wasn't the check's zero, they were 0.20 V off. The measured values were interpolated or scaled from other doses, and the other elements and quantities are unchecked at this one. Measured with La alone, in other stacks: −55 mV for each 10¹⁴/cm² (Suarez-Segovia et al., IEEE Electron Device Letters), and −0.35 V from a cap of unknown dose (Sato et al., VLSI Symposium 2008). No measured shift was compared for Nb.", "limits": "There is no silicon channel, gate metal or fixed charge, and the layer was put at the interface by hand. The potentials have no explicit long-range electrostatics. PET-MAD's energies favour large dipoles more than r²SCAN's do, so it probably exaggerates differences between layers. The slab's free faces can set its gap. The melt's height is fixed by an assumed volume for each oxide, which the added thickness mostly repeats.", "note": "This is one small glass. Its step scatters from glass to glass by 0.6 to 1.2 V, depending on the layer, so only the mean of many is a prediction. A state's shares are as the DFT code divides it among the atoms, and another division would give other shares.", "zero_of_the_shifts": "The blank only adds HfO₂ to HfO₂, which should shift nothing, yet its vacuum step lies 0.41 ± 0.05 V from that of the stack with no layer, for an unknown cause. So the zero of these shifts is unsure by about that much, and those from the blank were mostly more negative than the measured ones.", "threshold_shift_of_all_cells_V": {"mean": -0.447, "standard_error": 0.075, "cells": 128, "mean_from_the_stack_with_no_layer": -0.037}, "r2SCAN": {"vacuum_step_hafnia_less_silica_eV": -1.552, "slab_gap_eV": 3.108, "highest_filled_state_shares": {"O": 0.91, "Si": 0.02, "Hf": 0.0, "La": 0.07, "Nb": 0.0}, "lowest_empty_state_shares": {"O": 0.31, "Si": 0.01, "Hf": 0.02, "La": 0.02, "Nb": 0.65}, "threshold_shift_V": -0.431, "largest_force_left_eV_per_angstrom": 0.097, "dopants": {"La": {"effective_coordination_number": 6.13, "oxygen_bond_angstrom": 2.469, "share_of_its_oxygens_on_Si": 0.25, "share_of_its_oxygens_on_Hf": 0.57}, "Nb": {"effective_coordination_number": 4.53, "oxygen_bond_angstrom": 1.919, "share_of_its_oxygens_on_Si": 0.2, "share_of_its_oxygens_on_Hf": 0.56}}, "Si_O_Si_bridges": 42, "oxygens_on_one_Si": 12, "O_O_bonds": 0}, "structure_from_the_learned_potentials": {"cell_angstrom": [10.5, 10.5, 31.0], "elements": "O Si O O O O O O O O O O O Si Si Si O O Si Si O O O O Si Si O Si Si O Si O Si O O O O Si O Si Si O O O Si O O O O O Si O O O O O O O Si O Si O Si O O Si Si Si Si O O O Hf O O Hf Hf O O O O O O O O O O O O Hf O O O Hf O Hf O O O O O O Hf O Hf O O Hf Hf Hf O O Hf O O O Hf Hf O O O O Hf O Hf Hf O Hf O Hf O Hf O O Hf Hf O O O Hf O O O Hf La Nb Nb O O O O O O O Nb Nb O O La O O La O O La La O O O O O O Nb O O O O La O Nb", "tags": "011001110001000011001101111100011001001110000010100101100001111000110011111211222221112122211112112122211122112122221122112121221122211222111212111111111111111111111111111111111111", "positions_angstrom": [[9.02, 7.674, 5.954], [3.386, 7.241, 12.43], [3.062, 7.397, 10.829], [6.569, 7.898, 8.564], [5.704, 0.952, 7.606], [7.734, 0.088, 15.328], [4.696, 6.322, 12.672], [2.561, 1.683, 9.712], [7.184, 9.766, 6.017], [5.627, 4.313, 5.388], [6.888, 3.154, 7.273], [2.273, 1.018, 15.493], [9.786, 10.264, 5.914], [10.114, 6.482, 6.292], [3.222, 9.884, 6.235], [6.782, 3.162, 5.645], [8.523, 7.631, 10.371], [9.163, 5.137, 14.318], [4.653, 4.762, 6.654], [9.652, 3.538, 5.929], [5.642, 5.611, 10.172], [0.541, 7.574, 10.166], [3.261, 10.345, 7.787], [5.844, 2.88, 9.625], [5.421, 4.058, 10.677], [2.031, 7.882, 9.67], [2.028, 9.52, 9.714], [9.907, 7.328, 11.253], [9.175, 4.836, 8.551], [6.327, 1.685, 5.154], [5.993, 0.391, 6.082], [7.402, 9.976, 10.262], [6.501, 2.554, 13.033], [0.166, 2.249, 5.787], [3.303, 5.57, 6.23], [10.121, 5.771, 11.722], [5.41, 5.811, 7.62], [2.508, 6.942, 6.647], [6.542, 1.188, 12.148], [9.219, 3.562, 14.024], [7.84, 8.725, 9.323], [2.224, 7.022, 8.239], [3.272, 8.268, 6.154], [9.987, 6.098, 7.884], [8.67, 9.215, 6.445], [1.891, 0.118, 5.613], [8.867, 0.111, 12.575], [4.352, 3.371, 7.491], [7.75, 2.813, 14.009], [10.084, 5.055, 5.482], [0.534, 0.724, 6.317], [9.685, 4.123, 9.888], [1.067, 7.062, 5.935], [2.732, 1.582, 12.294], [9.724, 3.313, 12.476], [8.748, 9.251, 8.066], [8.274, 3.358, 5.073], [9.363, 3.619, 7.512], [5.638, 2.512, 8.079], [3.894, 3.658, 11.053], [7.416, 10.315, 11.886], [8.28, 10.206, 19.876], [10.374, 4.215, 11.328], [4.597, 10.316, 5.514], [0.81, 0.624, 7.946], [6.348, 6.304, 8.82], [2.625, 2.644, 11.031], [4.173, 8.783, 14.708], [2.168, 0.381, 8.836], [7.698, 5.417, 8.815], [6.954, 9.018, 12.732], [1.386, 3.661, 11.143], [1.311, 7.709, 20.777], [9.002, 5.764, 17.604], [2.91, 7.806, 19.122], [1.936, 0.864, 25.494], [2.045, 0.162, 21.837], [0.261, 9.01, 22.178], [3.685, 7.263, 25.926], [3.685, 10.07, 25.867], [7.184, 10.072, 25.874], [7.187, 2.013, 25.925], [3.686, 4.82, 25.872], [5.482, 9.501, 20.549], [5.51, 2.103, 19.95], [0.441, 8.91, 19.395], [8.926, 4.867, 23.918], [0.185, 6.37, 22.007], [8.934, 7.588, 24.111], [8.935, 0.866, 25.497], [5.434, 10.115, 23.913], [0.814, 1.291, 17.694], [0.027, 1.086, 21.423], [4.46, 7.67, 20.443], [7.729, 8.482, 22.273], [1.936, 6.114, 25.499], [8.557, 7.437, 20.107], [4.625, 4.558, 19.706], [8.924, 10.115, 23.913], [6.281, 5.33, 14.749], [7.183, 4.822, 25.88], [5.434, 4.866, 23.918], [5.437, 0.865, 25.498], [2.066, 0.68, 19.873], [5.601, 0.809, 21.392], [2.937, 8.842, 21.642], [3.685, 2.011, 25.924], [0.186, 3.451, 24.399], [8.977, 10.036, 21.669], [1.751, 4.706, 21.812], [1.933, 4.862, 23.916], [4.856, 4.869, 17.116], [3.687, 8.7, 24.396], [1.936, 2.336, 24.107], [5.436, 7.588, 24.113], [1.933, 10.111, 23.911], [1.288, 2.876, 16.257], [8.707, 6.59, 21.852], [0.183, 10.07, 25.864], [0.186, 7.263, 25.924], [9.301, 2.453, 19.729], [8.694, 4.774, 20.67], [0.186, 8.7, 24.395], [8.171, 8.316, 17.587], [7.186, 3.456, 24.401], [9.859, 7.524, 18.366], [7.187, 7.264, 25.927], [3.686, 3.451, 24.398], [0.093, 3.566, 22.349], [7.058, 8.877, 19.114], [0.187, 2.011, 25.924], [8.934, 6.117, 25.502], [5.438, 2.338, 24.113], [3.574, 3.833, 22.3], [5.33, 4.532, 21.614], [5.436, 6.116, 25.502], [8.936, 2.339, 24.11], [0.184, 4.821, 25.87], [0.556, 6.212, 19.465], [8.855, 2.792, 21.666], [3.772, 1.002, 22.12], [1.935, 7.585, 24.109], [3.257, 2.907, 17.819], [7.185, 8.705, 24.399], [1.942, 9.567, 17.461], [6.114, 0.381, 16.145], [8.957, 4.297, 18.779], [5.698, 6.419, 21.531], [10.238, 2.838, 15.072], [4.648, 10.444, 14.862], [2.828, 6.237, 21.115], [5.12, 2.477, 13.933], [2.259, 6.512, 13.357], [5.726, 7.352, 18.92], [3.353, 1.582, 14.088], [0.746, 1.99, 19.446], [6.347, 3.853, 12.011], [7.273, 3.87, 18.287], [2.419, 5.448, 18.329], [0.204, 3.639, 18.008], [2.656, 3.217, 14.484], [0.363, 6.785, 14.764], [1.826, 4.882, 16.179], [3.704, 8.716, 13.131], [6.789, 6.442, 16.656], [4.041, 5.144, 14.702], [10.47, 9.415, 14.931], [7.626, 1.103, 21.997], [2.955, 8.533, 15.707], [8.295, 7.72, 14.814], [1.672, 3.508, 20.157], [5.412, 7.852, 15.11], [4.997, 3.331, 18.254], [7.046, 3.613, 22.26], [0.724, 7.598, 16.955], [5.803, 2.046, 16.816], [9.813, 8.043, 12.679], [7.016, 6.628, 13.09], [5.954, 9.905, 17.645], [8.885, 9.397, 14.138]]}, "structure_after_r2SCAN": {"cell_angstrom": [10.5, 10.5, 31.0], "elements": "O Si O O O O O O O O O O O Si Si Si O O Si Si O O O O Si Si O Si Si O Si O Si O O O O Si O Si Si O O O Si O O O O O Si O O O O O O O Si O Si O Si O O Si Si Si Si O O O Hf O O Hf Hf O O O O O O O O O O O O Hf O O O Hf O Hf O O O O O O Hf O Hf O O Hf Hf Hf O O Hf O O O Hf Hf O O O O Hf O Hf Hf O Hf O Hf O Hf O O Hf Hf O O O Hf O O O Hf La Nb Nb O O O O O O O Nb Nb O O La O O La O O La La O O O O O O Nb O O O O La O Nb", "tags": "011001110001000011001101111100011001001110000010100101100001111000110011111211222221112122211112112122211122112122221122112121221122211222111212111111111111111111111111111111111111", "positions_angstrom": [[9.02, 7.674, 5.954], [3.281, 7.272, 12.365], [3.036, 7.409, 10.764], [6.569, 7.898, 8.564], [5.704, 0.952, 7.606], [7.541, 0.159, 15.208], [4.599, 6.367, 12.587], [2.527, 1.73, 9.65], [7.184, 9.766, 6.017], [5.627, 4.313, 5.388], [6.888, 3.154, 7.273], [2.05, 0.993, 15.375], [9.786, 10.264, 5.914], [10.114, 6.482, 6.292], [3.222, 9.884, 6.235], [6.782, 3.162, 5.645], [8.492, 7.643, 10.368], [8.934, 5.121, 14.18], [4.653, 4.762, 6.654], [9.652, 3.538, 5.929], [5.624, 5.62, 10.158], [0.503, 7.581, 10.133], [3.261, 10.345, 7.787], [5.816, 2.893, 9.622], [5.344, 4.075, 10.644], [1.991, 7.897, 9.64], [2.002, 9.532, 9.713], [9.881, 7.362, 11.24], [9.175, 4.836, 8.551], [6.327, 1.685, 5.154], [5.993, 0.391, 6.082], [7.38, 9.997, 10.21], [6.353, 2.512, 12.954], [0.166, 2.249, 5.787], [3.303, 5.57, 6.23], [10.076, 5.799, 11.725], [5.41, 5.811, 7.62], [2.508, 6.942, 6.647], [6.451, 1.196, 12.019], [9.019, 3.546, 13.912], [7.827, 8.731, 9.31], [2.224, 7.022, 8.239], [3.272, 8.268, 6.154], [9.987, 6.098, 7.884], [8.67, 9.215, 6.445], [1.891, 0.118, 5.613], [8.79, 0.162, 12.538], [4.352, 3.371, 7.491], [7.578, 2.767, 13.954], [10.084, 5.055, 5.482], [0.534, 0.724, 6.317], [9.687, 4.132, 9.87], [1.067, 7.062, 5.935], [2.619, 1.561, 12.198], [9.543, 3.314, 12.374], [8.748, 9.251, 8.066], [8.274, 3.358, 5.073], [9.363, 3.619, 7.512], [5.638, 2.512, 8.079], [3.806, 3.691, 10.985], [7.358, 10.34, 11.825], [7.947, 10.46, 19.568], [10.308, 4.236, 11.327], [4.597, 10.316, 5.514], [0.81, 0.624, 7.946], [6.348, 6.304, 8.82], [2.546, 2.665, 10.982], [4.012, 8.785, 14.66], [2.168, 0.381, 8.836], [7.698, 5.417, 8.815], [6.889, 9.057, 12.676], [1.32, 3.679, 11.192], [0.955, 8.006, 20.575], [8.728, 5.896, 17.357], [2.531, 8.106, 18.947], [1.467, 1.195, 25.18], [1.65, 0.49, 21.563], [-0.136, 9.336, 21.89], [3.216, 7.594, 25.612], [3.216, 10.4, 25.553], [6.715, 10.402, 25.56], [6.718, 2.344, 25.611], [3.217, 5.151, 25.558], [5.113, 9.779, 20.31], [5.097, 2.326, 19.642], [0.035, 9.083, 19.133], [8.457, 5.198, 23.604], [-0.282, 6.706, 21.78], [8.465, 7.919, 23.797], [8.466, 1.197, 25.183], [4.965, 10.446, 23.599], [0.435, 1.431, 17.456], [-0.375, 1.388, 21.151], [4.088, 7.972, 20.234], [7.317, 8.784, 21.93], [1.467, 6.445, 25.185], [8.164, 7.607, 19.836], [4.224, 4.792, 19.444], [8.456, 10.446, 23.599], [6.104, 5.346, 14.684], [6.714, 5.153, 25.566], [4.966, 5.197, 23.604], [4.968, 1.196, 25.184], [1.665, 0.867, 19.602], [5.187, 1.075, 21.137], [2.574, 9.154, 21.477], [3.216, 2.342, 25.61], [-0.283, 3.782, 24.085], [8.582, 10.335, 21.374], [1.297, 5.012, 21.452], [1.464, 5.193, 23.602], [4.423, 5.076, 16.9], [3.218, 9.031, 24.082], [1.467, 2.667, 23.793], [4.967, 7.918, 23.799], [1.464, 10.442, 23.597], [1.086, 2.953, 16.104], [8.253, 6.83, 21.614], [-0.286, 10.401, 25.55], [-0.283, 7.594, 25.61], [8.862, 2.647, 19.449], [8.302, 4.994, 20.371], [-0.283, 9.03, 24.081], [7.855, 8.451, 17.398], [6.717, 3.787, 24.088], [9.532, 7.63, 18.162], [6.718, 7.595, 25.613], [3.217, 3.782, 24.084], [-0.358, 3.884, 22.053], [6.751, 9.054, 18.915], [-0.282, 2.342, 25.61], [8.465, 6.448, 25.188], [4.969, 2.669, 23.799], [3.104, 4.139, 22.008], [4.875, 4.849, 21.346], [4.968, 6.446, 25.188], [8.467, 2.67, 23.796], [-0.285, 5.152, 25.556], [0.275, 6.374, 19.362], [8.421, 3.076, 21.38], [3.365, 1.338, 21.836], [1.466, 7.916, 23.795], [2.868, 3.049, 17.56], [6.716, 9.036, 24.085], [1.542, 9.706, 17.154], [5.915, 0.607, 15.958], [8.573, 4.436, 18.511], [5.397, 6.701, 21.256], [10.052, 2.823, 14.918], [4.435, 10.445, 14.813], [2.493, 6.555, 20.958], [4.993, 2.337, 13.856], [2.137, 6.518, 13.236], [5.316, 7.618, 18.69], [3.171, 1.528, 14.005], [0.34, 2.195, 19.188], [6.206, 3.857, 12.009], [6.854, 4.142, 18.014], [2.097, 5.814, 17.976], [-0.143, 3.78, 17.77], [2.524, 3.184, 14.394], [0.172, 6.716, 14.631], [1.507, 4.983, 15.893], [3.543, 8.743, 13.081], [6.446, 6.512, 16.6], [3.867, 5.132, 14.521], [10.308, 9.546, 15.029], [7.204, 1.384, 21.68], [2.812, 8.463, 15.663], [8.232, 7.758, 14.708], [1.278, 3.674, 19.919], [5.289, 7.889, 14.984], [4.602, 3.493, 18.031], [6.59, 3.907, 21.951], [0.515, 7.532, 16.849], [5.471, 2.267, 16.639], [9.817, 8.128, 12.635], [6.906, 6.641, 13.052], [5.718, 10.146, 17.441], [8.772, 9.468, 14.118]]}, "run_times": ["melt and quench of 2 cells with the learned potential PET-MAD, 64 runs (180 atoms): 2,250 to 5,180 s each on 4 vCPUs (AMD EPYC, Intel Xeon).", "r²SCAN relaxation, 128 runs (180 atoms): 137 to 967 s each on 16 vCPUs (AMD EPYC, Intel Xeon).", "HSE06 single point, 4 runs (180 atoms): 591 to 1,078 s each on 16 vCPUs (AMD EPYC, Intel Xeon)."]}